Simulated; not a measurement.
{"formula": "Ba2SrAs4", "space_group": "Fdd2", "property": "point defect", "of": {"defect": "Ba vacancy"}, "method": {"name": "r²SCAN+rVV10 supercell at one k-point, searched from several starting structures in PBEsol, corrected for its size, and set against HSE06's band edges", "program": "VASP 6.6.1, with our DFT code for the band edges and the permittivity, and pydefect 0.10.1 for the correction"}, "notes": ["Charges from +2 to −2 were calculated, in a supercell of 56 atoms whose images lie 12.2 Å apart. There, at one mean-value k-point, away from Γ, VASP relaxed eleven defect structures with PBEsol, and then, with r²SCAN+rVV10, the best at each charge that the defect held. A relaxation stops, often at its first step in the second functional, once it is predicted to gain under 4 meV more in the first or 8 meV in the second, and that gain is counted. One that runs out of steps may have up to 50 meV left. The size correction (after Kumagai and Oba) uses a static permittivity of 13.5 to 18.7 by axis.", "Two or more of the vacancy's holes can bond the anions around it in many ways, and the search began from few of those. In our tests on cations' vacancies a wider one lowered some states by over 1 eV, and changed the stable charges of 25 of 38, mostly by adding a positive one low in the gap. So at the charges that hold that many holes the energy may be too high, and a stable charge or a level may be missing or wrong. Whether a charge more positive than −1 is stable isn't known, since that turns on an energy that this method can't give."], "caution": "Some of these results are doubtful; see the notes after them.", "values": {"host_band_gap_eV": 1.18, "stable_charges": [-1, -2], "further_charges_may_be_stable": true, "transition_levels": [{"charges": "-1/-2", "above_valence_band_eV": null, "below_conduction_band_eV": null}], "formation_energy_with_fermi_level_at_valence_band_top_eV": {"-1": null, "-2": 3.21}, "formation_energy_with_fermi_level_in_mid_gap_eV": 2.03, "growth_for_these_energies": {"favours_the_defect": "most", "chemical_potentials_from_elements_at_0_K_eV": {"Ba": -2.53}, "in_equilibrium_with": ["the phases into which the crystal would decompose, in its place", "solid Ba₃As₄ (structure by analogy)", "solid BaAs₂ from the Materials Project"]}, "opposite_growth": {"chemical_potentials_from_elements_at_0_K_eV": {"Ba": -2.35}, "in_equilibrium_with": ["the phases into which the crystal would decompose, in its place", "solid Ba₃As₄ (structure by analogy)", "solid Sr₃As₄ from the Materials Project", "solid SrAs from the Materials Project"], "adds_to_formation_energy_eV": 0.19}}, "structure": {"cell": {"a": 15.409, "b": 18.753, "c": 6.078}, "sites": [["Ba", "16b", -0.0008, 0.168, 0], ["Sr", "8a", 0, 0, 0.5172], ["As", "16b", 0.0819, 0, 0.0145], ["As", "16b", 0.0943, 0.3287, 0.9967]], "relaxed_in": "r²SCAN+rVV10", "starting_structure": "a calculated one, made by putting other elements into a structure from the Materials Project or the Crystallography Open Database and relaxing it with the learned potential PET-OMat"}, "ground_state": {"method": "r²SCAN+rVV10", "program": "our DFT code", "energy_above_hull_meV_per_atom": 7, "magnetic_order": "none"}, "notes_on_the_results": {"notes": ["Aligned by the mean electrostatic potential, HSE06's valence-band top lies 0.22 eV below r²SCAN+rVV10's, and its conduction-band bottom 0.19 eV above r²SCAN+rVV10's, whose gap is 0.77 eV with the supercell's settings. Unless it is said below, a deep level stays put while those edges move, so its depth changes by that edge's shift.", "The level (−1/−2) isn't settled: at a charge of −1, its hole might trap itself in so polar a crystal, and no distortion that would trap it was calculated. At a charge of 0 the hole has a wide orbital made of the band's own states, so that hole's energy is counted from the valence-band top, and moves with it from r²SCAN to HSE06.", "At a charge of 0, its 8 nearest As (at first 3.32 to 3.42 Å away) move by up to 0.2 Å outwards and 0.1 Å inwards. At a charge of −2, its 8 nearest As (at first 3.32 to 3.42 Å away) move by up to 0.2 Å outwards and 0.1 Å inwards.", "These energies put the crystal 7 meV per atom above its competing phases of other formulas, which is within the functional's error, so it is taken as level with them, which narrows the chemical potentials' range or fixes them.", "These further numbers aren't settled. A state at a charge of −1 isn't counted, since a carrier might trap itself more deeply. If it is counted, then by r²SCAN+rVV10's own states, at 0, −1 and −2, (0/−1) lies 0.09 eV above the valence-band top, and (−1/−2) lies 0.36 eV above the valence-band top. A carrier in a wide orbital is counted from its band edge there, and moves with it from r²SCAN to HSE06. The energy of so spread a hole depends on the cell. At its one k-point, the perfect crystal's highest filled level lies 0.08 eV below the valence-band top.", "These numbers aren't settled, and are only for information. With the Fermi level at the valence-band top, the formation energy came out at 2.76 eV at a charge of 0 and 2.96 eV or less at −1. A bound isn't a run's energy, but that of the next charge with a weakly bound carrier added.", "The remaining notes are on the crystal's structure and ground state.", "At its size, the gap in r²SCAN+rVV10 is typically 20 to 40% too narrow, by our tests, and can be under half the real one."], "on_the_method": {"known_error": "This sort of defect wasn't checked systematically, but donors' levels deeper than 0.1 eV were 0.4 eV from measured ones on average, and anion vacancies' 0.6 eV; formation energies were 0.5 eV off for Schottky and Frenkel pairs, nearly all in halides, and a like calculation of neutral oxygen vacancies was 0.8 eV off."}}, "run_times": {"this_property": ["Our DFT code, r²SCAN single point, 2 runs (14 atoms): 17 s (24 k-points) and 42 s (96 k-points) on 4 vCPUs (AMD EPYC).", "Our DFT code, r²SCAN single point with band energies (14 atoms, 48 k-points, bands at 88 k-points): 30 s on 16 vCPUs (AMD EPYC).", "Our DFT code, r²SCAN single point with band energies (14 atoms, 48 k-points, bands at 4 k-points): 28 s on 4 vCPUs (AMD EPYC).", "Our DFT code, HSE06 single point with band energies (14 atoms, 45 k-points, bands at 2 k-points): 4.7 min on 16 vCPUs (AMD EPYC).", "Our DFT code, r²SCAN single point with band energies (14 atoms, 75 k-points, bands at 4 k-points): 45 s on 4 vCPUs (Intel Xeon).", "Our DFT code, r²SCAN DFPT Γ-point phonons, permittivity and Born charges with their ground state (14 atoms, 48 k-points, further k-points of its own for the field's response): 2.4 min on 16 vCPUs (AMD EPYC).", "pydefect, finite-size charge corrections, 11 runs: 2 to 3 s each on 4 vCPUs (AMD EPYC), summing to 29 s.", "Its runs, timed or not, include those on the perfect crystal, and any on an element, but not those behind its hull of competing phases."]}}